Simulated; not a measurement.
{"formula": "Pt3AuBe2", "space_group": "P4/mmm", "property": "Bader charges", "method": {"name": "r²SCAN, with Bader's analysis of the density", "program": "our DFT code", "known_error": "In our tests on over 100 crystals, our DFT code's and VASP's mean charges of an element differed by 0.01 e in the median, and by about 0.3 e at most, in perchlorates, where our DFT code's match a calculation with all the electrons."}, "notes": ["Sites are numbered by element in the order of the structure's list, and are given only where an element's atoms differ by 0.05 e or more.", "A Bader charge is not an oxidation state: in a salt it's usually smaller, and in an alloy it also counts how the atoms share the space.", "Our own script averages the atoms' charges, and gives any maximum of the density on a bond between two like atoms of a non-metal or metalloid to those atoms.", "Electrons between the atoms, as in an electride, count as an atom's unless the density has a maximum there.", "The values leave out spin–orbit coupling."], "structure": {"cell": {"a": 2.809, "c": 9.9}, "sites": [["Pt", "1a", 0, 0, 0], ["Pt", "2g", 0, 0, 0.2825], ["Au", "1d", 0.5, 0.5, 0.5], ["Be", "2h", 0.5, 0.5, 0.15]], "relaxed_in": "r²SCAN", "starting_structure": "a calculated one from the Alexandria database"}, "values": {"mean_charges_e": {"Pt": -1.09, "Au": -0.02, "Be": 1.64}, "charges_of_unlike_sites_e": {"Pt1": -1.37, "Pt2": -0.95}, "mean_basin_volumes_Å3": {"Pt": 19.2, "Au": 16.8, "Be": 1.9}}, "ground_state": {"method": "r²SCAN", "program": "our DFT code", "energy_above_hull_meV_per_atom": 12, "magnetic_order": "none"}, "run_times": {"this_property": ["Our DFT code, r²SCAN single point with Bader charges (6 atoms, 1,176 k-points): 32 s on 4 vCPUs (Intel Xeon)."]}}